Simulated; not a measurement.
{"formula": "Ba3W2O9", "space_group": "R-3c", "property": "point defect", "of": {"defect": "Pm on Ba's site"}, "method": {"name": "r²SCAN supercell at one k-point, searched from several starting structures in PBEsol, relaxed in VASP, given its energies by single points in our DFT code, corrected for its size, and set against HSE06's band edges, with the 4f electrons of Pm held in the core, as many as Pm³⁺ has", "program": "VASP 6.6.1 for the supercells' structures, with our DFT code for their energies, our DFT code for the band edges and the permittivity, and pydefect 0.10.1 for the correction", "known_error": "This sort of defect wasn't checked systematically, but donors' levels deeper than 0.1 eV were 0.4 eV from measured ones on average, and anion vacancies' 0.6 eV; any level at which the 4f shell of Pm gains or loses an electron is missing, and so is any charge that needs one; formation energies were 0.5 eV off for Schottky and Frenkel pairs, nearly all in halides, and a like calculation of neutral oxygen vacancies was 0.8 eV off. All those tests but the oxygen vacancies' had VASP's energies for the supercells, and not our DFT code's. The cells weren't relaxed again in our DFT code, which would usually change the energies only slightly. A capture's relaxation and emission peak are more sensitive to that."}, "notes": ["Charges from +1 to −1 were calculated, in a supercell of 56 atoms whose images lie 10.2 Å apart. There, at one mean-value k-point, away from Γ, VASP relaxed ten defect structures with PBEsol, and then, with r²SCAN, the best at each charge that the defect held. A relaxation stops, often at its first step in the second functional, once it is predicted to gain under 4 meV more in the first or 8 meV in the second, and that gain is counted. One that runs out of steps may have up to 50 meV left. The size correction (after Kumagai and Oba) uses a static permittivity of 17.2 to 18.2 by axis.", "The 4f electrons of Pm are held in the core, so any band edge, level or trapping that they would bring is left out.", "The remaining notes are on the crystal's structure and ground state.", "In a wide-gap oxide of Ti, V, Nb, Ta, Mo or W, the gap in r²SCAN is typically 0 to 15% below the measured edge of absorption, by our tests."], "caution": "Some of these results are doubtful; see the notes after them.", "values": {"host_band_gap_eV": 5.01, "stable_charges": [1, 0, -1], "transition_levels": [{"charges": "+1/0", "above_valence_band_eV": 3.85, "below_conduction_band_eV": 1.16, "kind": "electron localised at the defect"}, {"charges": "0/-1", "above_valence_band_eV": null, "below_conduction_band_eV": null}], "formation_energy_with_fermi_level_at_valence_band_top_eV": {"+1": -1.92, "0": 1.94, "-1": 6.3}, "formation_energy_with_fermi_level_in_mid_gap_eV": 0.59, "growth_for_these_energies": {"favours_the_defect": "most", "chemical_potentials_from_elements_at_0_K_eV": {"Pm": -3.78, "Ba": -2.73}, "in_equilibrium_with": ["elemental W", "solid BaWO₄ from the Materials Project", "solid Pm₆WO₁₂ (structure by analogy)"]}, "unpaired_electrons_outside_4f_shells": {"+1": 0, "0": 1, "-1": 0}, "capture_of_a_carrier": {"charge_before": 0, "captures": "hole", "zero_phonon_line_eV": 3.85, "relaxation_energy_eV": 0.97, "mean_phonon_energy_meV": 75, "huang_rhys_factor": 12.9, "classical_barrier_to_nonradiative_capture_eV": 2.15, "emission_peak_if_radiative_eV": 2.89, "emission_width_at_300_K_eV": 0.67}}, "structure": {"cell": {"a": 10.158, "c": 13.996}, "sites": [["Ba", "18e", 0.3291, 0, 0.25], ["W", "12c", 0, 0, 0.145], ["O", "18e", 0.8549, 0, 0.25], ["O", "36f", -0.0014, 0.1604, 0.0897]], "relaxed_in": "r²SCAN", "starting_structure": "a measured one from the Crystallography Open Database"}, "ground_state": {"method": "r²SCAN", "program": "our DFT code", "energy_above_hull_meV_per_atom": 0, "magnetic_order": "none"}, "notes_on_the_results": {"notes": ["Aligned by the mean electrostatic potential, HSE06's valence-band top lies 0.76 eV below r²SCAN's, and its conduction-band bottom 0.43 eV above r²SCAN's, whose gap is 3.82 eV with the supercell's settings. These values leave out spin–orbit coupling, which narrows the ground state's gap by 0.05 eV. Unless it is said below, a deep level stays put while those edges move, so its depth changes by that edge's shift.", "The formation energies and levels are from single points in our DFT code with r²SCAN, at the same k-point, on the structures that VASP relaxed: the perfect cell's and the defect's at charges of +1, 0 and −1, and also as the trapped electron distorts it. The elements' energies are our DFT code's too, as the chemical potentials are. The structures, the spins, the orbitals that decide which states count and the relaxation that follows a capture are VASP's. So are r²SCAN's own gap and band edges above, and the energy by which the perfect crystal traps a carrier, which therefore compares only roughly with the energies here. Our DFT code holds the 4f electrons of Pm in the core too, with an f projector that was set by agreement with VASP.", "At the level (+1/0) the electron is localised on a single W (one with 6 O neighbours). Its energy is taken from the orbital that it fills, in the distorted cell with that orbital empty, since r²SCAN would spread it out, and moves with the conduction-band bottom from r²SCAN to HSE06. The level (0/−1) isn't settled, since if the localised electron comes out too deep, it comes out too near the conduction band. The crossing (+1/−1) doesn't depend on that, and lies 4.11 eV above the valence-band top.", "At a charge of +1, it has 10 O at 2.42 to 3.22 Å, where Ba had 12 O at 2.82 to 3.03 Å (of which 2 O are now 3.43 to 3.47 Å away), and lies 0.4 Å off the site. At a charge of −1, it has 8 O at 2.33 to 2.99 Å, where Ba had 12 O at 2.82 to 3.03 Å (of which 4 O are now 3.34 to 3.61 Å away), and lies 0.6 Å off the site. At a charge of 0 the defect has the localised electron. 69% of its orbital is on one W, with 18% in all on two O nearby. The W's 6 bonds to O, of 1.80 to 2.12 Å, lengthen by between 0.00 and 0.10 Å.", "At a charge of 0 the defect can capture a hole from the valence-band top, which frees 3.85 eV. The atoms then move, by 3.2 amu^½ Å in mass-weighted distance, and give 0.97 eV to phonons, so the emission peaks at 2.89 eV. Of that relaxation, 0.38 eV is the correction for the cell's size, mostly for the ions' polarisation beyond it. The motion and its forces are only those within the cell. By the forces that set off that motion, the phonons' mean energy is 75 meV, and so the Huang–Rhys factor is 13. That makes the band 0.63 eV wide at half its height in the cold, and 0.67 eV at 300 K. The two states' parabolas cross 2.2 eV up, which is the classical barrier to capture without light. Any error in HSE06's gap passes into these energies. Stiff modes rule the phonons' mean energy, so the Huang–Rhys factor is a lower bound. This isn't the light of a transition within Pm's own d or f shells, which wasn't calculated. The hole is taken from its band's edge, though by this method it first traps itself in this crystal, by 0.82 eV, which would lower the zero-phonon line by as much. In our tests in GaN, this method's emission peaks were 0.15 to 0.9 eV too low.", "By this method an electron also traps itself in the perfect crystal, by 0.74 eV, so no more than the rest of its depth binds it to the defect.", "These numbers aren't settled, and are only for information. Counted from the valence-band top, the runs put the level (0/−1) at 4.36 eV.", "O₂ is taken as no richer than at 1000 K and 1 bar, and all else is at 0 K. With the Fermi level less than 1.92 eV above the valence-band top its energy is below zero, so it would form until it had pushed the Fermi level back.", "The charge 0 is stable by only 0.25 eV, which is within this method's error, so it may not be stable at all. Places off the site weren't searched at a charge of +1, and so small an ion may lie lower at one. Only the nearest neighbours are listed, so longer bonds may be left out. In such a compound of W, HSE06's gap may be too wide as well as too narrow, and the levels' depths err with it. The edges' error also passes into the formation energies of charged states, and of those with a shallow or localised carrier."]}, "run_times": {"this_property": ["Our DFT code, HSE06 single point with band energies (28 atoms, 3×3×3 k-mesh, bands at 2 k-points): 1.7 min on 16 vCPUs (AMD EPYC).", "Our DFT code, r²SCAN single point with band energies, 2 runs (28 atoms, 54 k-points): 16 s (bands at 4 k-points) and 33 s (bands at 12 k-points) on 4 vCPUs.", "Our DFT code, r²SCAN DFPT Γ-point phonons, permittivity and Born charges with their ground state (28 atoms, 3×3×3 k-mesh, further k-points of its own for the field's response): 56 s on 16 vCPUs (AMD EPYC).", "pydefect, finite-size charge corrections, 18 runs: 2 to 4 s each on 4 vCPUs, summing to 42 s.", "Our DFT code, r²SCAN single point, 4 runs (56 atoms, 1 k-point): from 9 s (charged cell) to 17 s (spin-polarised) on 16 vCPUs (Intel Xeon), summing to 48 s.", "Our DFT code, r²SCAN single point (56 atoms, 1 k-point): 20 s on 4 vCPUs (Intel Xeon).", "Its runs, timed or not, include those on the perfect crystal, and any on an element, but not those behind its hull of competing phases."]}}